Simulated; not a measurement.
{"formula": "Sr6AlSb2", "space_group": "P-62m", "property": "relaxed structure and formation energy", "method": {"name": "r²SCAN+rVV10", "program": "dft"}, "notes": ["A learned potential took the relaxation's first steps, and DFT finished it. No distortion of lower symmetry was looked for, except any that an order of spins or orbitals brings, so the crystal may be unstable against one.", "The values with spin–orbit coupling rest on a further run, with no atom moved and the spins started along c. All the others leave it out.", "The hull is built from a list of measured and predicted phases of these elements, in the same method. Most of those were relaxed by a learned potential and then loosely by DFT, which in a few left the potential's cell as it was.", "The states at the Fermi level are averaged over about 0.1 eV.", "A label such as Sr1 counts that element's sites, in the structure's order.", "The formation energy is relative to fcc Sr (ferromagnetic in r²SCAN+rVV10, unlike the real metal; the moments lower that metal by about 8 meV per Sr atom), fcc Al and rhombohedral Sb.", "Our list of phases has no other structure of this formula, so none was compared."], "caution": "Some of these results are doubtful; see the notes after them.", "structure": {"cell": {"a": 8.71, "c": 5.119}, "sites": [["Sr", "3f", 0.4125, 0, 0], ["Sr", "3g", 0.7463, 0, 0.5], ["Al", "1a", 0, 0, 0], ["Sb", "2d", "1/3", "2/3", 0.5]], "relaxed_in": "r²SCAN+rVV10", "before_relaxation": {"source": "a calculated one from the Alexandria database", "space_group": "P-62m", "cell": {"a": 8.765, "c": 5.153}, "sites": [["Sr", "3f", 0.4119, 0, 0], ["Sr", "3g", 0.7476, 0, 0.5], ["Al", "1a", 0, 0, 0], ["Sb", "2d", "1/3", "2/3", 0.5]]}}, "values": {"formation_energy_eV_per_atom": -0.745, "energy_above_hull_meV_per_atom": 42, "cohesive_energy_eV_per_atom": 3.08, "band_gap_eV": 0.0, "states_at_fermi_level_per_eV_per_atom": 0.32, "unenhanced_sommerfeld_coefficient_mJ_per_K2_per_mol_of_atoms": 0.75, "density_g_per_cm3": 3.93, "volume_Å3_per_atom": 37.37, "magnetic_order": "ferromagnetic", "kind_of_order_is_decided_in_this_method": false, "net_moment_μB_per_formula_unit": 0.99, "formation_energy_with_spin_orbit_eV_per_atom": -0.745, "band_gap_with_spin_orbit_eV": 0.0, "states_at_fermi_level_with_spin_orbit_per_eV_per_atom": 0.32, "dimensions_of_bonding": 3, "is_polar": false, "nearest_neighbours_Å": {"Sr–Sb": 3.31, "Sr–Al": 3.38}, "neighbours": {"Sr1": "1 Al at 3.59 Å, 4 Sb at 3.67 Å and 6 Sr (2 at 3.87 and 4 at 4.05 Å)", "Sr2": "2 Sb at 3.31 Å, 2 Al at 3.38 Å and 8 Sr (2 at 3.83, 2 at 3.87 and 4 at 4.05 Å)", "Al": "9 Sr (6 at 3.38 and 3 at 3.59 Å) [tricapped trigonal prism]", "Sb": "9 Sr (3 at 3.31 and 6 at 3.67 Å) [tricapped trigonal prism]"}, "lowest_mixture_of_other_formulas": [{"formula": "Sr5Sb3", "space_group": "P6_3/mcm", "share_of_atoms": 0.481, "formation_energy_eV_per_atom": -1.224, "structure_is_from": "the Materials Project"}, {"formula": "Sr14Al8Sb3", "space_group": "R-3", "share_of_atoms": 0.347, "formation_energy_eV_per_atom": -0.57, "structure_is_by_analogy": true}, {"formula": "Sr", "share_of_atoms": 0.171}], "energy_above_that_mixture_meV_per_atom": 42}, "notes_on_the_results": {"notes": ["The magnetic order is undecided, since a rougher run with opposed spins, which are slight within the atomic spheres, ended near or below parallel spins and wasn't followed up. DFT often gives a metal weak moments that the real one lacks, so this one's may not be real."], "on_the_method": {"known_error": "On compounds with a large volume per atom in our tests, it missed measured formation enthalpies by 0.06 eV per atom and volumes by 1.7% on average. Its competing phases and elements may have used any of our builds. Put on one zero, their energies agreed within 0.13 meV per atom in nine of ten, but about one magnetic run in fifty ended in another state."}}, "run_times": {"relaxation_and_ground_state": ["The learned potential PET-MAD, first guess at the structure, which DFT may not use (9 atoms): 12 s on 4 vCPUs (AMD EPYC).", "r²SCAN+rVV10 single point, 5 runs (9 atoms): from 10 s (112 k-points, light settings) to 25 s (128 k-points, spin-polarised, light settings) on 4 vCPUs (AMD EPYC), summing to 96 s.", "r²SCAN+rVV10 single point, 3 runs (18 atoms, spin-polarised, light settings): from 14 s (4×4×4 k-mesh) to 22 s (64 k-points) on 16 vCPUs (AMD EPYC), summing to 56 s.", "r²SCAN+rVV10 relaxation, 4 runs (9 atoms): from 15 s (360 k-points, 2 steps) to 28 s (200 k-points, spin-polarised, 5 steps) on 16 vCPUs (AMD EPYC), summing to 81 s.", "r²SCAN+rVV10 single point with band energies, 2 runs (9 atoms, 360 k-points, spin-polarised): 22 s (bands at 13 k-points) and 31 s (bands at 88 k-points) on 16 vCPUs (AMD EPYC).", "r²SCAN+rVV10 single point with density of states (9 atoms, 96 k-points, 768-point k-mesh for the density of states, spin-polarised): 19 s on 16 vCPUs (AMD EPYC).", "r²SCAN+rVV10+SOC single point with density of states (9 atoms, 96 k-points, 768-point k-mesh for the density of states): 33 s on 16 vCPUs (AMD EPYC).", "Together these used 72 vCPU-minutes."]}}